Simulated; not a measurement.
{"material": "amorphous SiO₂/largely crystalline HfO₂ with an oxide layer of 50% Mg and 50% Rb", "family": "dipole layers between amorphous silica and largely crystalline hafnia", "design": {"dopant": "Rb", "codopant": "Mg", "share": 50}, "added_cations_1e14_per_cm2": {"Mg": 3.63, "Rb": 3.63}, "method": "Learned potentials made this structure. NEP89 quenched the two films, and PET-MAD relaxed them, and then, with every mass set to 25 u, melted the middle of the stack at 5000 K, held it at 3200 K for 4.5 ps, cooled it to 1400 K in 9 ps and then to 100 K, and relaxed it. r²SCAN at 500 eV (PAW, Γ point, dipole correction) then relaxed it for up to 12 steps, towards 0.12 eV/Å. Atoms tagged 0 stayed where the potentials put them, and those tagged 2 moved as one body. The undoped stacks' and crystalline oxides' values were calculated beforehand in the DFT code, with the same PAW files. A threshold shift is the vacuum step of a blank, which is the same stack with a layer of HfO₂, less this stack's.", "check_against_measurements": "This method missed its check: for six elements, differences between mean shifts were 0.32 V off, where 0.25 was allowed and predicting no change gives 0.44. That supports a large change's direction, and not its size. The other quantities are unchecked. No measured shift was compared for Rb.", "limits": "There is no silicon channel, gate metal or fixed charge, and the layer was put at the interface by hand. The potentials have no explicit long-range electrostatics. PET-MAD's energies favour large dipoles more than r²SCAN's do, so it probably exaggerates differences between layers. The slab's free faces can set its gap. The melt's height is fixed by an assumed volume for each oxide, which the added thickness mostly repeats.", "note": "This is one small glass. Its step scatters from glass to glass by 0.6 to 1.2 V, depending on the layer, so only the mean of many is a prediction. A state's shares are as the DFT code divides it among the atoms, and another division would give other shares.", "zero_of_the_shifts": "The blank only adds HfO₂ to HfO₂, which should shift nothing, yet its vacuum step lies 0.26 ± 0.05 V from that of the stack with no layer, for an unknown cause. So the zero of these shifts is unsure by about that much, and those from the blank were mostly more negative than the measured ones.", "threshold_shift_of_all_cells_V": {"mean": -1.329, "standard_error": 0.092, "cells": 126, "mean_from_the_stack_with_no_layer": -1.071}, "r2SCAN": {"vacuum_step_hafnia_less_silica_eV": -1.962, "slab_gap_eV": 3.553, "highest_filled_state_shares": {"O": 0.94, "Si": 0.04, "Hf": 0.0, "Rb": 0.0, "Mg": 0.01}, "lowest_empty_state_shares": {"O": 0.4, "Si": 0.0, "Hf": 0.6, "Rb": 0.0, "Mg": 0.0}, "threshold_shift_V": 0.544, "largest_force_left_eV_per_angstrom": 0.087, "dopants": {"Mg": {"effective_coordination_number": 3.94, "oxygen_bond_angstrom": 2.03, "share_of_its_oxygens_on_Si": 0.47, "share_of_its_oxygens_on_Hf": 0.53}, "Rb": {"effective_coordination_number": 7.4, "oxygen_bond_angstrom": 3.001, "share_of_its_oxygens_on_Si": 0.72, "share_of_its_oxygens_on_Hf": 0.45}}, "Si_O_Si_bridges": 43, "oxygens_on_one_Si": 11, "O_O_bonds": 0}, "structure_from_the_learned_potentials": {"cell_angstrom": [10.5, 10.5, 29.0], "elements": "O O O O O O Si O O O O O Si Si O O Si O O Si O O Si Si O O O Si O Si Si O O O O O Si O O O Si O O Si Si Si O Si Si Si Si Si O O Si Si O O O O O Si O O Si O O O O O O O Hf O Hf Hf O Hf Hf Hf O Hf O O O O O O O Hf Hf O Hf Hf O O O O Hf O O O Hf O O O O Hf O O O O O Hf O O O Hf Hf Hf O Hf O O O Hf Hf O O O O O O O O O O Hf Hf O O O Hf O Rb O O Rb Mg Rb Mg Mg O O O Rb O Mg", "tags": "11011101000011110100001111110101011001101010001011111001111110011000000121112121222212212121211121221121211211122111211112222122112212222121112211111111111111", "positions_angstrom": [[9.081, 3.593, 11.516], [2.871, 8.44, 15.346], [5.738, 10.232, 6.416], [5.708, 7.583, 11.196], [1.588, 3.39, 15.155], [2.684, 9.906, 10.404], [6.43, 6.566, 7.644], [1.404, 5.948, 15.05], [1.25, 0.537, 7.529], [0.655, 1.933, 5.409], [3.642, 8.702, 6.854], [6.142, 5.999, 9.166], [6.819, 4.889, 12.688], [4.983, 6.651, 10.165], [10.058, 1.324, 9.227], [5.904, 0.149, 13.227], [0.728, 7.141, 8.045], [4.692, 1.027, 10.745], [9.621, 7.134, 5.498], [8.644, 1.46, 8.383], [10.139, 5.967, 7.802], [3.02, 0.403, 5.736], [3.99, 5.687, 12.624], [6.622, 9.321, 13.848], [1.028, 7.331, 9.622], [7.043, 1.736, 11.685], [0.875, 8.768, 11.907], [1.547, 4.63, 14.095], [0.461, 9.756, 5.303], [3.712, 8.392, 13.94], [0.999, 1.764, 8.566], [4.059, 5.55, 11.021], [2.16, 6.698, 7.393], [0.0, 6.262, 11.822], [6.542, 4.134, 11.267], [4.944, 6.432, 6.93], [1.363, 0.512, 5.912], [7.823, 2.547, 9.326], [3.329, 7.046, 13.151], [7.773, 0.113, 8.157], [3.465, 0.663, 9.755], [8.379, 9.39, 5.987], [7.2, 3.913, 13.946], [7.14, 9.61, 7.044], [4.124, 10.233, 6.793], [3.674, 7.267, 7.565], [4.514, 2.312, 12.95], [10.28, 2.947, 6.393], [0.099, 7.653, 10.912], [9.74, 4.898, 12.376], [2.039, 9.943, 11.908], [7.659, 3.009, 10.871], [7.541, 9.596, 15.19], [0.056, 8.493, 7.45], [9.87, 8.713, 5.997], [5.497, 1.331, 12.172], [1.572, 0.921, 12.297], [9.176, 8.153, 10.486], [5.478, 5.573, 13.262], [3.199, 9.598, 13.018], [7.688, 8.69, 12.892], [9.252, 5.818, 6.446], [8.962, 2.128, 6.931], [3.074, 4.548, 13.386], [8.554, 3.86, 14.877], [9.746, 4.379, 5.802], [3.961, 7.389, 9.16], [6.796, 8.162, 7.707], [7.65, 5.815, 6.852], [4.055, 0.388, 8.287], [0.745, 3.134, 7.709], [2.295, 1.854, 9.561], [5.176, 6.661, 22.166], [2.053, 4.062, 19.488], [6.878, 0.429, 19.438], [1.554, 3.788, 17.102], [5.175, 2.777, 23.64], [2.05, 7.171, 16.609], [3.425, 4.073, 23.27], [10.427, 0.42, 19.078], [1.676, 2.778, 23.642], [6.927, 9.324, 23.267], [10.426, 0.294, 21.881], [6.925, 2.824, 21.685], [8.771, 1.252, 20.063], [5.178, 8.03, 23.638], [5.175, 10.47, 23.692], [3.038, 2.582, 17.466], [3.423, 2.823, 21.685], [3.397, 5.72, 19.305], [3.426, 9.324, 23.267], [5.281, 8.48, 14.348], [6.923, 4.074, 23.27], [0.086, 3.597, 19.739], [5.62, 9.322, 19.745], [8.985, 2.362, 15.134], [3.426, 0.296, 21.878], [8.791, 6.782, 19.958], [8.673, 6.66, 22.168], [10.429, 8.074, 21.681], [3.492, 0.307, 18.837], [9.06, 9.335, 19.185], [10.426, 9.321, 23.269], [1.695, 6.694, 20.076], [3.427, 5.546, 21.881], [6.794, 10.244, 17.633], [1.42, 1.658, 20.073], [1.675, 6.66, 22.165], [1.259, 9.449, 19.566], [2.864, 5.391, 17.298], [0.061, 2.482, 18.067], [8.676, 8.029, 23.639], [8.675, 10.47, 23.697], [6.618, 3.604, 19.61], [7.097, 2.265, 18.244], [3.305, 7.718, 18.192], [10.426, 2.821, 21.688], [8.559, 5.6, 18.052], [0.025, 7.831, 19.463], [3.365, 2.267, 19.407], [0.089, 5.05, 18.132], [5.177, 1.41, 22.167], [3.427, 8.073, 21.683], [1.675, 5.219, 23.693], [5.175, 5.22, 23.694], [8.323, 9.305, 16.983], [1.675, 1.41, 22.169], [8.677, 2.779, 23.642], [4.594, 4.014, 19.392], [6.676, 5.303, 18.578], [8.672, 5.219, 23.696], [6.924, 5.546, 21.88], [8.655, 4.113, 19.664], [6.929, 8.074, 21.682], [1.675, 8.028, 23.636], [6.928, 0.298, 21.88], [1.676, 10.469, 23.695], [3.612, 9.06, 19.645], [10.424, 4.074, 23.272], [0.35, 7.776, 17.416], [4.949, 6.75, 20.093], [5.366, 1.654, 20.084], [8.677, 1.411, 22.171], [10.423, 5.546, 21.882], [9.37, 0.684, 12.839], [0.793, 4.113, 12.719], [8.104, 5.827, 12.337], [9.805, 7.715, 14.237], [6.758, 7.533, 19.571], [4.41, 0.468, 16.069], [8.792, 2.123, 17.026], [7.595, 7.619, 11.352], [9.55, 4.877, 14.077], [8.303, 4.48, 16.377], [7.918, 7.421, 17.484], [5.262, 4.32, 16.001], [9.699, 0.288, 17.186], [2.606, 2.527, 12.611]]}, "structure_after_r2SCAN": {"cell_angstrom": [10.5, 10.5, 29.0], "elements": "O O O O O O Si O O O O O Si Si O O Si O O Si O O Si Si O O O Si O Si Si O O O O O Si O O O Si O O Si Si Si O Si Si Si Si Si O O Si Si O O O O O Si O O Si O O O O O O O Hf O Hf Hf O Hf Hf Hf O Hf O O O O O O O Hf Hf O Hf Hf O O O O Hf O O O Hf O O O O Hf O O O O O Hf O O O Hf Hf Hf O Hf O O O Hf Hf O O O O O O O O O O Hf Hf O O O Hf O Rb O O Rb Mg Rb Mg Mg O O O Rb O Mg", "tags": "11011101000011110100001111110101011001101010001011111001111110011000000121112121222212212121211121221121211211122111211112222122112212222121112211111111111111", "positions_angstrom": [[8.933, 3.576, 11.436], [2.79, 8.289, 15.238], [5.738, 10.232, 6.416], [5.601, 7.425, 11.262], [1.348, 3.368, 15.044], [2.565, 9.851, 10.32], [6.43, 6.566, 7.644], [1.229, 5.941, 14.818], [1.25, 0.537, 7.529], [0.655, 1.933, 5.409], [3.642, 8.702, 6.854], [6.142, 5.999, 9.166], [6.669, 4.828, 12.604], [4.924, 6.564, 10.146], [10.052, 1.339, 9.231], [5.79, 0.191, 13.292], [0.728, 7.141, 8.045], [4.61, 0.895, 10.767], [9.621, 7.134, 5.498], [8.644, 1.46, 8.383], [10.139, 5.967, 7.802], [3.02, 0.403, 5.736], [3.852, 5.589, 12.517], [6.502, 9.28, 13.714], [1.004, 7.294, 9.626], [6.921, 1.711, 11.63], [0.726, 8.749, 11.842], [1.368, 4.574, 13.956], [0.461, 9.756, 5.303], [3.591, 8.289, 13.808], [0.999, 1.764, 8.566], [3.961, 5.43, 10.913], [2.16, 6.698, 7.393], [-0.165, 6.241, 11.78], [6.404, 4.106, 11.163], [4.944, 6.432, 6.93], [1.363, 0.512, 5.912], [7.754, 2.52, 9.275], [3.191, 6.964, 12.993], [7.773, 0.113, 8.157], [3.408, 0.601, 9.737], [8.379, 9.39, 5.987], [7.054, 3.777, 13.795], [7.14, 9.61, 7.044], [4.124, 10.233, 6.793], [3.674, 7.267, 7.565], [4.394, 2.33, 12.862], [10.28, 2.947, 6.393], [-0.014, 7.61, 10.846], [9.58, 4.862, 12.306], [1.915, 9.896, 11.824], [7.527, 2.98, 10.804], [7.42, 9.394, 15.075], [0.056, 8.493, 7.45], [9.87, 8.713, 5.997], [5.396, 1.308, 12.161], [1.478, 0.883, 12.206], [9.077, 8.074, 10.342], [5.31, 5.446, 13.213], [3.057, 9.529, 12.942], [7.569, 8.796, 12.672], [9.252, 5.818, 6.446], [8.962, 2.128, 6.931], [2.9, 4.467, 13.261], [8.381, 3.718, 14.753], [9.746, 4.379, 5.802], [3.961, 7.389, 9.16], [6.796, 8.162, 7.707], [7.65, 5.815, 6.852], [4.055, 0.388, 8.287], [0.745, 3.134, 7.709], [2.285, 1.844, 9.575], [4.828, 6.41, 22.013], [1.703, 3.838, 19.322], [6.538, 0.195, 19.272], [1.206, 3.6, 17.003], [4.827, 2.526, 23.487], [1.82, 7.051, 16.444], [3.078, 3.822, 23.117], [10.118, 0.185, 18.966], [1.328, 2.527, 23.489], [6.579, 9.074, 23.114], [10.078, 0.044, 21.728], [6.578, 2.573, 21.532], [8.427, 1.006, 19.915], [4.83, 7.779, 23.484], [4.828, 10.219, 23.539], [2.671, 2.372, 17.321], [3.076, 2.572, 21.532], [3.067, 5.49, 19.15], [3.078, 9.073, 23.114], [5.171, 8.392, 14.15], [6.576, 3.823, 23.117], [-0.284, 3.404, 19.612], [5.26, 9.113, 19.617], [8.835, 2.222, 15.002], [3.078, 0.045, 21.725], [8.448, 6.547, 19.829], [8.326, 6.409, 22.015], [10.081, 7.823, 21.528], [3.142, 0.084, 18.664], [8.777, 9.088, 19.044], [10.078, 9.07, 23.116], [1.366, 6.454, 19.931], [3.079, 5.295, 21.728], [6.52, 9.96, 17.496], [1.088, 1.418, 19.932], [1.327, 6.409, 22.012], [0.937, 9.19, 19.455], [2.491, 5.218, 17.154], [-0.29, 2.298, 17.949], [8.328, 7.778, 23.486], [8.327, 10.22, 23.544], [6.26, 3.35, 19.447], [6.761, 2.021, 18.073], [3.014, 7.51, 18.073], [10.079, 2.57, 21.535], [8.179, 5.36, 17.942], [-0.292, 7.557, 19.283], [3.016, 2.039, 19.252], [-0.272, 4.896, 18.069], [4.829, 1.16, 22.014], [3.079, 7.822, 21.53], [1.328, 4.968, 23.54], [4.827, 4.969, 23.541], [8.089, 9.05, 16.888], [1.328, 1.159, 22.016], [8.329, 2.528, 23.489], [4.234, 3.772, 19.242], [6.291, 5.031, 18.39], [8.324, 4.968, 23.543], [6.576, 5.295, 21.727], [8.276, 3.882, 19.548], [6.581, 7.823, 21.529], [1.327, 7.777, 23.483], [6.58, 0.047, 21.726], [1.329, 10.218, 23.542], [3.248, 8.861, 19.512], [10.077, 3.823, 23.118], [0.085, 7.626, 17.223], [4.634, 6.489, 19.95], [5.017, 1.421, 19.926], [8.33, 1.16, 22.018], [10.076, 5.295, 21.729], [9.287, 0.645, 12.685], [0.629, 4.071, 12.576], [7.948, 5.794, 12.307], [9.624, 7.692, 14.101], [6.399, 7.327, 19.418], [4.128, 0.321, 15.897], [8.495, 1.88, 16.865], [7.496, 7.571, 11.241], [9.394, 4.763, 14.007], [8.029, 4.291, 16.239], [7.598, 7.192, 17.398], [4.93, 4.0, 15.738], [9.426, 0.072, 17.073], [2.493, 2.512, 12.411]]}, "run_times": ["melt and quench of 2 cells with the learned potential PET-MAD, 64 runs (158 atoms): 4,064 to 5,571 s each on 4 vCPUs (AMD EPYC).", "r²SCAN relaxation, 126 runs (158 atoms): 115 to 1,168 s each on 16 vCPUs (AMD EPYC, Intel Xeon).", "HSE06 single point, 4 runs (158 atoms): 514 to 966 s each on 16 vCPUs (AMD EPYC, Intel Xeon)."]}